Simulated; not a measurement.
{"formula": "Cu6FeSnS8", "space_group": "F-43m", "property": "Bader charges", "method": {"name": "r²SCAN, with Bader's analysis of the density", "program": "our DFT code", "known_error": "In our tests on over 100 crystals, our DFT code's and VASP's mean charges of an element differed by 0.01 e in the median, and by about 0.3 e at most, in perchlorates, where our DFT code's match a calculation with all the electrons."}, "notes": ["A Bader charge is not an oxidation state: in a salt it's usually smaller, and in an alloy it also counts how the atoms share the space.", "Our own script averages the atoms' charges, and gives any maximum of the density on a bond between two like atoms of a non-metal or metalloid to those atoms.", "Electrons between the atoms, as in an electride, count as an atom's unless the density has a maximum there.", "The values leave out spin–orbit coupling.", "The remaining notes are on the crystal's structure and ground state.", "Without a U, r²SCAN can turn an insulating sulfide or selenide with moments into a metal, as r²SCAN did GaV₄S₈ in our tests, though most such metals had no gap in HSE06 either.", "r²SCAN can give a metal moments that are too large, or that the real one lacks, and can choose the wrong order."], "values": {"mean_charges_e": {"Cu": 0.62, "Fe": 1.18, "Sn": 1.55, "S": -0.81}, "mean_basin_volumes_Å3": {"Cu": 13.1, "Fe": 12.1, "Sn": 17.7, "S": 23.3}}, "structure": {"cell": {"a": 10.567}, "sites": [["Cu", "24f", 0.2439, 0, 0], ["Fe", "4c", 0.25, 0.25, 0.25], ["Sn", "4d", 0.75, 0.75, 0.75], ["S", "16e", 0.1263, 0.1263, 0.1263], ["S", "16e", 0.6182, 0.6182, 0.6182]], "relaxed_in": "r²SCAN", "starting_structure": "a calculated one, made by putting other elements into a structure from the Materials Project or the Crystallography Open Database and relaxing it with the learned potential PET-OMat"}, "ground_state": {"method": "r²SCAN", "program": "our DFT code", "energy_above_hull_meV_per_atom": 12, "magnetic_order": "ferromagnetic"}, "run_times": {"this_property": ["Our DFT code, r²SCAN single point with Bader charges (16 atoms, 1,024 k-points, spin-polarised): 87 s on 16 vCPUs (AMD EPYC)."]}}